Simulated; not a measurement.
{"fragment": "Rh(CH3C(O)CHC(CH2)O)(C2H4)2", "formula": "RhC9H14O2", "face": "Rh(100)", "about": "Part of a network of reactions for the thermal atomic layer deposition of Rh on itself. The slab was cut from the crystal at rev-vdW-DF2's lattice (a = 3.811 Å), and is 7.6 Å thick, with its lowest 60% of atoms held. In rev-vdW-DF2 its surface energy is 14% above that of the lowest face that was tried, (111). In rev-vdW-DF2's tests of this slab with Cl, CO and an adatom, a finer k-mesh than the energies' moved an energy of adsorption by up to 0.01 eV (0.6%), a wider cell (where the site was the same) by 0.007 eV (0.4%), and more held layers by 0.02 eV (1.1%), where the percentages are of those energies' mean size.", "method": "Plane-wave PAW DFT. rev-vdW-DF2 made the structures and vibrations, from starts that learned potentials proposed, and r²SCAN+rVV10, optB88-vdW and RPBE are single points on those structures. optB88-vdW is close kin to rev-vdW-DF2, so their agreement shows little, and RPBE has no dispersion, so it binds large fragments too weakly. A star marks what is adsorbed. Each fragment is alone in its cell on a clean face, where a film that grows is crowded and rough. Energies are electronic, with no zero-point energy unless they say so. The slab is Rh125, with its lowest 75 atoms held, in a cell of 1.82 nm² by 25 Å, with a dipole correction. Its k-mesh is 2×2 shifted for structures and 3×3 shifted for energies, which are extrapolated from a Gaussian smearing of 0.2 eV. Each energy had a search for lower electronic states. rev-vdW-DF2's also tested for a magnet, and the other methods have spin only where it found one. Free molecules and solids were relaxed in rev-vdW-DF2 too, in cells and meshes of their own, and each method has one cutoff for them and the slab. Atoms count as bonded within 1.22 times the sum of their covalent radii plus 0.1 Å, and hollows of different stacking aren't told apart. Wavenumbers are with the slab held still, so by the reduced mass the stretch of a bond to one of its atoms is too low, by up to about half where that atom is much the lighter.", "search": "The learned potential PET-MAD relaxed 112 starts, which were made by docking it at random sites. It then tried 96 changes to the lowest. Another learned potential relaxed 144 more starts. DFT relaxed 4 of the proposed structures.", "known_errors": ["Against 9 binding energies of H, O and small molecules on Ru, Rh and Ir, derived from measurements, the mean absolute error was 0.33 eV (29% of the mean size) in rev-vdW-DF2, 0.49 (43%) in r²SCAN+rVV10, 0.33 (29%) in optB88-vdW and 0.29 (25%) in RPBE. In rev-vdW-DF2, all of them were too strong. RPBE's error is mostly that of NH₃ and two alkanes, which it binds too weakly or not at all. In rev-vdW-DF2, 7 differences between them of over 0.2 eV (0.61 on average) were 25% off, and 100% had the right sign. So rev-vdW-DF2 missed our pass mark (0.2 eV and 25%, with differences under 50% off and 85% right in sign). Trends between faces are barely tested. No measured case had a halogen, a precursor or a large ligand, or was on Mo or a compound.", "In all 26 whole reactions that were checked against tabulated enthalpies (of metal halides, carbonyls and RuO₄), all four methods put the way from the gaseous precursor to the film too far uphill, by a mean 1.6 to 1.9 eV a molecule (47% to 57% of the mean size). Their spread doesn't show this error, and how it's shared among the steps is unknown.", "A random 75 early fragments were searched again, about three times as hard and from another seed. In rev-vdW-DF2 that found a state over 0.1 eV lower (3% of a mean formation energy) in 6 of them, by at most 0.8 eV. The larger ones among them had had about 50 to 65 starts on PET-MAD, where later ones have 112."], "first_starts_that_became_something_else_on_PET-MAD": {"Rh(CH3C(O)CHC(CH2)O)(CH2CH)(C2H4)* + H*": 8, "Rh(CH3C(O)CC(CH2)O)(C2H4)2* + H*": 6, "Rh(CH3C(O)CHC(CH2)O)(C2H4)* + C2H4*": 3, "RhH(CH3C(O)CHC(CH2)O)(CH2CH)(C2H4)*": 3, "others": 10}, "formation_energy_eV": {"reaction": "Rh(solid) + 9 CH4(g) + 2 H2O(g) → Rh(CH3C(O)CHC(CH2)O)(C2H4)2* + 13 H2(g)", "rev-vdW-DF2": 7.07, "r²SCAN+rVV10": 7.44, "optB88-vdW": 6.88, "RPBE": 11.22, "range": "4.34 eV, 53% of their mean size (0.56 eV without RPBE)", "signs": "agree"}, "in_rev-vdW-DF2": {"bonded": "Rh to 4 Rh; C to 2 Rh; H to 1 Rh; C to 1 Rh (×3); O to 2 Rh", "bonds_to_the_slab_Å": {"Rh1–Rh(s)": [2.54, 2.58, 2.64, 2.66], "C2–Rh(s)": [2.15, 2.37], "H3–Rh(s)": [1.82], "C14–Rh(s)": [2.12], "C17–Rh(s)": [2.48], "O18–Rh(s)": [2.13, 2.21], "C19–Rh(s)": [2.15]}, "own_bonds_Å": {"C2–H3": 1.18, "Rh1–C5": 2.14, "C2–C5": 1.47, "Rh1–C8": 2.19, "Rh1–C11": 2.16, "C8–C11": 1.41, "C14–C17": 1.44, "C17–O18": 1.34, "C17–C19": 1.46, "C19–C21": 1.47, "C21–C22": 1.51, "Rh1–O26": 2.38, "C21–O26": 1.25}, "bader_charge_e": -0.56, "bader_charges_e": {"Rh1": 0.35, "C2": -0.18, "C5": -0.09, "C8": -0.13, "C11": -0.09, "C14": -0.11, "C17": 0.57, "O18": -1.02, "C19": -0.12, "C21": 0.9, "C22": -0.02, "O26": -1.12}, "work_function_eV": {"clean": 5.37, "with_it": 4.65}, "d_band_centre_of_the_bonded_atoms_when_clean_eV": -1.69, "largest_move_of_a_slab_atom_Å": 0.13, "wavenumbers_cm-1": "27 68 82 89 101 109 116 120 127 137 151 161 175 206 216 229 277 313 342 374 387 399 422 427 468 505 531 547 607 633 637 700 714 804 805 869 876 894 900 911 914 933 946 954 974 989 1049 1133 1142 1183 1195 1199 1212 1261 1320 1362 1370 1390 1391 1396 1410 1418 1464 1541 2124 2842 2925 2961 2978 2998 3008 3008 3023 3040 3050 3077 3084 3112", "poses_and_their_eV_above_it_on_the_structures_mesh": [["Rh to 4 Rh; C to 2 Rh; H to 1 Rh; C to 1 Rh (×3); O to 2 Rh", 0.0], ["Rh to 4 Rh; C to 2 Rh; H to 1 Rh; C to 1 Rh (×2); O to 2 Rh", 0.05], ["Rh to 4 Rh; C to 2 Rh (×2); H to 1 Rh; C to 1 Rh (×3); O to 1 Rh (×2)", 0.05]], "structure_Å": "Rh1 0.00 0.00 1.82; C2 1.38 -2.48 1.89; H3 1.25 -3.65 1.84; H4 2.38 -2.32 2.33; C5 0.28 -1.93 2.70; H6 -0.67 -2.48 2.65; H7 0.56 -1.66 3.72; C8 -1.14 1.58 2.82; H9 -0.42 2.39 3.01; H10 -2.07 1.88 2.33; C11 -1.13 0.41 3.61; H12 -2.01 -0.23 3.65; H13 -0.44 0.33 4.45; C14 3.75 4.22 2.16; H15 3.08 5.05 2.40; H16 4.70 4.22 2.69; C17 3.11 2.94 1.96; O18 1.81 2.91 1.66; C19 3.82 1.69 2.21; H20 4.85 1.85 2.54; C21 3.17 0.56 2.90; C22 4.11 -0.50 3.43; H23 4.96 -0.05 3.97; H24 4.55 -1.07 2.59; H25 3.57 -1.19 4.09; O26 1.95 0.46 3.11; Rh(s) -1.33 -1.23 0.04; Rh(s) -1.34 1.47 0.05; Rh(s) 1.43 -1.29 0.11; Rh(s) 1.39 1.43 0.08; Rh(s) 1.39 -3.97 0.05; Rh(s) 4.11 4.20 0.07; Rh(s) 1.34 4.21 0.05; Rh(s) 4.09 1.42 0.09"}, "doubts": ["Some of these results are doubtful; see the notes after them."], "notes_on_the_results": {"doubts": ["In DFT 1 of its 4 starts didn't stay whole, and the lowest of those became Rh(CH3C(O)CHC(CH2)O)(C2H4)* + C2H4*, so this minimum may be a high and short-lived one, whose energy is no guide to how strongly the face binds it."]}, "run_times": ["a search for a fragment's poses with the learned potential PET-MAD (151 atoms): 2,395 s on 16 vCPUs (Intel Xeon).", "relaxations with a learned potential, and not DFT (151 atoms): 29 s on one shared H100.", "rev-vdW-DF2 relaxation of a slab, 5 runs (125 to 151 atoms): 209 to 2,786 s each on 16 vCPUs (AMD EPYC, Intel Xeon).", "a run of the DFT code that needed more memory, 3 runs (125 to 151 atoms): 275 to 912 s each on 16 vCPUs (AMD EPYC, Intel Xeon).", "rev-vdW-DF2 single point on a slab, with a search for lower electronic states, 3 runs (125 to 151 atoms): 779 to 1,251 s each on 32 vCPUs (Intel Xeon).", "r²SCAN+rVV10 single point on a slab, with a search for lower electronic states, 2 runs (125 to 151 atoms): 561 to 1,498 s each on 16 vCPUs (Intel Xeon).", "optB88-vdW single point on a slab, with a search for lower electronic states, 2 runs (125 to 151 atoms): 151 to 227 s each on 16 vCPUs (AMD EPYC).", "RPBE single point on a slab, with a search for lower electronic states, 2 runs (125 to 151 atoms): 260 to 285 s each on 16 vCPUs (Intel Xeon).", "rev-vdW-DF2 single point on a slab, with a search for lower electronic states (125 atoms): 210 s on 16 vCPUs (Intel Xeon).", "rev-vdW-DF2 force constants of an adsorbate by finite differences in the DFT code, 5 runs (151 atoms): 1,749 to 2,761 s each on 16 vCPUs (Intel Xeon)."]}